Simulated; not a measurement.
{"fragment": "CN", "formula": "CN", "covered_by": "CN*, 6 in the cell, or 6.4 a nm²", "face": "NiAl(110)", "about": "Part of a network of reactions for the thermal atomic layer deposition of NiAl on itself. The slab was cut from the crystal at rev-vdW-DF2's lattice (a = 2.881 Å), and is 6.2 Å thick, with its lowest 50% of atoms held and Al and Ni outermost. In rev-vdW-DF2 it had the lowest surface energy of 8 endings of 5 low-index faces that aren't polar, each in its smallest cell, at chemical potentials midway between those of the film's equilibria with its two neighbouring solids. In rev-vdW-DF2's tests of this slab with Cl, CO and an adatom, a finer k-mesh than the energies' moved an energy of adsorption by up to 0.02 eV (1.2%), a wider cell (where the site was the same) by 0.01 eV (1.1%), and more held layers by 0.04 eV (2.9%), where the percentages are of those energies' mean size.", "method": "Plane-wave PAW DFT in our DFT code. rev-vdW-DF2 made the structures and vibrations, from starts that learned potentials proposed, and r²SCAN+rVV10, optB88-vdW and RPBE are single points on those structures. optB88-vdW is close kin to rev-vdW-DF2, so their agreement shows little. RPBE has no dispersion, so it binds large fragments too weakly, to the slab and to each other. A star marks what is adsorbed. Energies are electronic, with no zero-point energy unless they say so. PET-MAD ran with D3 dispersion. The slab is Al32Ni32, with its lowest 32 atoms held, in a cell of 0.94 nm² by 22.5 Å, with a dipole correction. Its k-mesh is 2×2 shifted for structures and 3×3 for energies, which are extrapolated from a Gaussian smearing of 0.2 eV. Each energy had a search for lower electronic states. rev-vdW-DF2's also tested for a magnet, and the other methods have spin only where it found one. In a bond or a structure the slab's atoms are marked (s) and the layer's (l), and z is from the slab's highest atom under the layer alone. Atoms count as bonded within 1.22 times the sum of their covalent radii plus 0.1 Å, and hollows of different stacking aren't told apart. Wavenumbers are with the slab held still, so by the reduced mass the stretch of a bond to one of its atoms is too low, by up to about half where that atom is much the lighter. The layer is held still too, so the stretch of a heavy atom's bond to one of its light atoms can be several times too low. The layer's copies are spectators, and whatever the equation names is added to them. Every structure has that same count, which stay whole on the slab but are arranged anew, and its energy is taken against the layer alone, as its own search arranged it, which needn't be the lowest way. What is added can squeeze the spectators into the rest of a small cell, which can cost more than on a wide face at this coverage. Only a metal atom that is added, bare or in a complex, may bond to spectators, and not if one of its ligands is their like. Any other bond to one counts as another species, and so as another step. Whether such a layer would form, or last at a process's temperature, isn't tested here.", "the_layer_alone_in_rev-vdW-DF2": {"copies_by_their_bonds": {"C to 1 Al and 1 Ni; N to 1 Al": 3, "C to 1 Al and 2 Ni; N to 1 Al and 2 Ni": 2, "C to 1 Al and 2 Ni; N to 1 Al and 1 Ni": 1}}, "known_errors": ["Against 9 binding energies of H, O and small molecules on Ru, Rh and Ir, derived from measurements, the mean absolute error was 0.33 eV (29% of the mean size) in rev-vdW-DF2, 0.49 (43%) in r²SCAN+rVV10, 0.33 (29%) in optB88-vdW and 0.29 (25%) in RPBE. In rev-vdW-DF2, all of them were too strong. RPBE's error is mostly that of NH₃ and two alkanes, which it binds too weakly or not at all. In rev-vdW-DF2, 7 differences between them of over 0.2 eV (0.61 on average) were 25% off, and 100% had the right sign. So rev-vdW-DF2 missed our pass mark (0.2 eV and 25%, with differences under 50% off and 85% right in sign). Trends between faces are barely tested. No measured case had a halogen, a precursor or a large ligand, or was on Mo or a compound.", "That check is of clean faces. Among spectators only two values were checked, water's binding among O on Ru and CO's barrier to burning among O on Rh (with 0.44 of a layer, against the measured 0.5), and the mean absolute error was 0.18 eV (20% of the mean size) in rev-vdW-DF2, 0.33 (37%) in r²SCAN+rVV10, 0.18 (21%) in optB88-vdW and 0.27 (30%) in RPBE. These are too few for a pass.", "A lower arrangement may exist. A fragment that is no step's reactant has seldom had such a start.", "Of 161 random states and tops on covered faces, a search twice as long from another seed found one lower by over 0.1 eV for 29 (18%), by 1.12 eV at most, and only a higher one for 25. It found one for 1 of the 2 that had none.", "In 14 random cases with no spin in the narrower cells, VASP's r²SCAN+rVV10 gave the saddles' heights over their two ends within 0.008 eV of this program's on average (1.0% of their mean size), and 0.04 eV at worst."], "search": "The learned potential PET-MAD relaxed 72 starts, and then 32 changes to the lowest. Some were set aside, as it bonded to a spectator (15 starts). Another learned potential relaxed the lowest again. DFT relaxed 5 of the proposed structures.", "reaction": "CH4(g) + NH3(g) → CN* + 3.5 H2(g)", "its_energy_eV": {"covered": {"rev-vdW-DF2": 3.1, "r²SCAN+rVV10": 3.51, "optB88-vdW": 2.93, "RPBE": 3.5, "range": "0.58 eV, 18% of their mean size (0.58 eV without RPBE)", "signs": "agree"}, "clean": {"rev-vdW-DF2": 2.27, "r²SCAN+rVV10": 2.38, "optB88-vdW": 2.18, "RPBE": 2.97}}, "rise_from_the_clean_face_eV": {"rev-vdW-DF2": 0.83, "r²SCAN+rVV10": 1.13, "optB88-vdW": 0.75, "RPBE": 0.53, "range": "0.60 eV, 74% of their mean size (0.38 eV without RPBE)", "signs": "agree"}, "in_rev-vdW-DF2": {"bonded": "C to 1 Al and 2 Ni; N to 1 Al and 2 Ni", "bonded_on_the_clean_face": "C to 1 Al and 2 Ni; N to 1 Al and 2 Ni", "bonds_to_the_slab_Å": {"C1–Al(s)": [1.97], "C1–Ni(s)": [2.09, 2.11], "N2–Al(s)": [1.93], "N2–Ni(s)": [2.19, 2.21]}, "own_bonds_Å": {"C1–N2": 1.23}, "bader_charge_e": -1.27, "bader_charges_e": {"C1": 0.17, "N2": -1.44}, "work_function_eV": {"the_layer_alone": 5.68, "with_it": 6.33}, "wavenumbers_cm-1": "242 322 349 359 426 1717", "to_the_nearest_spectators_Å": ["N2–N(l) 2.93", "C1–N(l) 3.03", "N2–N(l) 3.08"], "structure_Å": "C1 0.00 0.00 0.98; N2 1.01 -0.70 1.09; Al(s) -1.28 0.93 -0.20; Ni(s) 1.32 0.85 -0.43; Ni(s) -0.39 -1.50 -0.43; Al(s) 2.20 -1.55 -0.17; N(l) 3.70 0.14 1.88; N(l) -0.21 2.85 1.98; N(l) -0.10 -3.44 1.91"}, "run_times": ["a search for a fragment's layers with the learned potential PET-MAD (96 atoms): 3,418 s on 16 vCPUs (AMD EPYC).", "anneals by molecular dynamics, and relaxations with a learned potential, and not DFT (76 atoms): 113 s on one shared H100.", "relaxations with a learned potential, and not DFT, 2 runs (76 to 78 atoms): 1 s each on one shared H100.", "rev-vdW-DF2 relaxation of a slab in our DFT code, 10 runs (76 to 78 atoms): 31 to 167 s each on 16 vCPUs (AMD EPYC, Intel Xeon).", "rev-vdW-DF2 single point on a slab in our DFT code, with a search for lower electronic states, 4 runs (76 to 78 atoms): 15 to 663 s each on 16 vCPUs (AMD EPYC, Intel Xeon).", "a search for a fragment's poses with the learned potential PET-MAD (66 atoms): 127 s on 16 vCPUs (AMD EPYC).", "a search for a fragment's poses among spectators with the learned potential PET-MAD (78 atoms): 213 s on 16 vCPUs (Intel Xeon).", "r²SCAN+rVV10 single point on a slab in our DFT code, with a search for lower electronic states, 2 runs (76 to 78 atoms): 74 to 288 s each on 16 vCPUs (AMD EPYC, Intel Xeon).", "optB88-vdW single point on a slab in our DFT code, with a search for lower electronic states, 2 runs (76 to 78 atoms): 29 to 44 s each on 16 vCPUs (AMD EPYC).", "RPBE single point on a slab in our DFT code, with a search for lower electronic states, 2 runs (76 to 78 atoms): 24 to 25 s each on 16 vCPUs (AMD EPYC, Intel Xeon).", "rev-vdW-DF2 force constants of an adsorbate by finite differences in our DFT code (78 atoms): 108 s on 16 vCPUs (AMD EPYC)."]}